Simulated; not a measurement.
{"formula": "La5CuBi3", "space_group": "P6_3/mcm", "property": "relaxed structure and formation energy", "method": {"name": "r²SCAN+rVV10", "program": "our DFT code", "known_error": "On compounds with a large volume per atom in our tests, it missed measured formation enthalpies by 0.06 eV per atom and volumes by 1.7% on average. Its competing phases and elements may have used one too. Put on one zero, their energies agreed within 0.13 meV per atom in nine of ten, but about one magnetic run in fifty ended in another state."}, "notes": ["A learned potential took the relaxation's first steps, and DFT finished it. No distortion of lower symmetry was looked for, except any that an order of spins or orbitals brings, so the crystal may be unstable against one.", "The hull is built from a list of measured and predicted phases of these elements, in the same method. Most of those were relaxed by a learned potential and then loosely by DFT, which in a few left the potential's cell as it was.", "In our tests the cohesive energies of 22 transition metals missed by 0.4 eV per atom on average, and a compound carries its elements' errors in proportion.", "Without spin–orbit coupling, which lowers free atoms of Tl, Pb, Bi and Po, the cohesive energy is too high.", "The states at the Fermi level are averaged over about 0.1 eV.", "A label such as La1 counts that element's sites, in the structure's order.", "The formation energy is relative to double hcp La, fcc Cu and rhombohedral Bi.", "Our list of phases has no other structure of this formula, so none was compared."], "caution": "Some of these results are doubtful; see the notes after them.", "values": {"formation_energy_eV_per_atom": -0.9, "energy_above_hull_meV_per_atom": 29, "cohesive_energy_eV_per_atom": 4.56, "band_gap_eV": 0.0, "states_at_fermi_level_per_eV_per_atom": 0.79, "unenhanced_sommerfeld_coefficient_mJ_per_K2_per_mol_of_atoms": 1.87, "density_g_per_cm3": 8.22, "volume_Å3_per_atom": 31.09, "magnetic_order": "ferromagnetic", "kind_of_order_is_decided_in_this_method": true, "net_moment_μB_per_formula_unit": 2.53, "formation_energy_with_spin_orbit_eV_per_atom": -0.884, "band_gap_with_spin_orbit_eV": 0.0, "states_at_fermi_level_with_spin_orbit_per_eV_per_atom": 0.81, "dimensions_of_bonding": 3, "is_polar": false, "nearest_neighbours_Å": {"La–Cu": 3.01, "La–Bi": 3.32, "La–La": 3.37}, "neighbours": {"La1": "8 La (2 at 3.37 and 6 at 4.07 Å) and 6 Bi at 3.48 Å", "La2": "2 Cu at 3.01 Å (68° apart), 5 Bi (2 at 3.32, 1 at 3.53 and 2 at 3.60 Å) and 4 La at 4.07 Å", "Cu": "6 La at 3.01 Å and 2 Cu at 3.37 Å", "Bi": "9 La at 3.32 to 3.60 Å"}, "lowest_mixture_of_other_formulas": [{"formula": "La2Bi", "space_group": "I4/mmm", "share_of_atoms": 0.5, "formation_energy_eV_per_atom": -0.93, "structure_is_from": "the Materials Project"}, {"formula": "LaBi", "space_group": "Fm-3m", "share_of_atoms": 0.333, "formation_energy_eV_per_atom": -1.305, "structure_is_from": "the Materials Project"}, {"formula": "LaCu2", "space_group": "P6/mmm", "share_of_atoms": 0.167, "formation_energy_eV_per_atom": -0.175, "structure_is_from": "the Materials Project"}], "energy_above_that_mixture_meV_per_atom": 29}, "structure": {"cell": {"a": 9.789, "c": 6.744}, "sites": [["La", "4d", "1/3", "2/3", 0], ["La", "6g", 0.2552, 0, 0.25], ["Cu", "2b", 0, 0, 0], ["Bi", "6g", 0.6157, 0, 0.25]], "relaxed_in": "r²SCAN+rVV10", "before_relaxation": {"source": "a calculated one from the Materials Project", "space_group": "P6_3/mcm", "cell": {"a": 9.824, "c": 6.717}, "sites": [["La", "4d", "1/3", "2/3", 0], ["La", "6g", 0.2594, 0, 0.25], ["Cu", "2b", 0, 0, 0], ["Bi", "6g", 0.6155, 0, 0.25]]}}, "notes_on_the_results": {"notes": ["The values with spin–orbit coupling rest on a further run, with no atom moved and the spins started along c. All the others leave it out. In our tests on six compounds, our DFT code and VASP differed by 0.01 eV per atom on average in the coupling's effect on the formation energy. The coupling's change in the states at the Fermi level is only rough, above all near a band's edge, since its tetrahedra aren't corrected for the bands' curvature.", "The relaxed crystal is itself among the listed phases, one from the Materials Project, and the Materials Project or the COD lists a sample in its space group.", "DFT often gives a metal weak moments that the real one lacks, so this one's may not be real."]}, "run_times": {"relaxation_and_ground_state": ["Our DFT code, r²SCAN+rVV10 single point, 7 runs: from 17 s (18 atoms, 96 k-points, light settings) to 3.0 min (36 atoms, 48 k-points, spin-polarised, light settings) on 4 vCPUs, summing to 12 min.", "Our DFT code, r²SCAN+rVV10 single point (18 atoms, 96 k-points, spin-polarised, light settings): 3.3 min on 16 vCPUs (Intel Xeon).", "Our DFT code, r²SCAN+rVV10 relaxation (18 atoms, 96 k-points, spin-polarised, 5 steps): 3.2 min on 4 vCPUs (Intel Xeon 6975P-C).", "Our DFT code, r²SCAN+rVV10 relaxation (18 atoms, 96 k-points, 5 steps): 29 s on 16 vCPUs (AMD EPYC).", "Our DFT code, r²SCAN+rVV10 single point, 2 runs (18 atoms, 96 k-points, spin-polarised, light settings): 7.7 min each on 4 vCPUs (Intel Xeon).", "Our DFT code, r²SCAN+rVV10 single point (18 atoms, 96 k-points, spin-polarised, light settings): 3.4 min on 16 vCPUs (AMD EPYC).", "Our DFT code, r²SCAN+rVV10 single point (18 atoms, 96 k-points, spin-polarised, light settings): 26 s on one H100 GPU.", "Our DFT code, r²SCAN+rVV10 single point with band energies (18 atoms, 200 k-points, bands at 68 k-points, spin-polarised): 6 s on one H100 GPU.", "Our DFT code, r²SCAN+rVV10 single point with density of states (18 atoms, 45 k-points, 360-point k-mesh for the density of states, spin-polarised): 26 s on 16 vCPUs (AMD EPYC).", "Our DFT code, r²SCAN+rVV10+SOC single point with density of states (18 atoms, 45 k-points, 360-point k-mesh for the density of states): 7.4 min on 16 vCPUs (AMD EPYC).", "Together these used 6.1 vCPU-hours and 32 s of an H100."]}}